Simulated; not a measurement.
{"formula": "ZnTc2O8", "space_group": "P-3m1", "property": "refractive index and optical absorption", "method": {"name": "r²SCAN+rVV10 by independent particles, moved to HSE06's gap, without excitons, local fields, phonons or spin–orbit coupling", "program": "dft", "known_error": "In our tests on 54 crystals with direct gaps over 1.2 eV, it missed the refractive index measured below the gap by 3% on average, while Abbe numbers were about a quarter too high, and absorption near the edge was often only half the measured."}, "notes": ["Local fields would lower the index and the absorption most for light polarised perpendicular to its layers. In our tests on four layered semiconductors, that index less the one within the layers was 0.2 to 0.6 too high, so a large birefringence may be half the real one, and a small one many times too small or of the wrong sign.", "The onsets share the error of HSE06's gap. In our tests on 35 oxides of early transition metals to which it gave over 4 eV, HSE06's gap was always wider than the measured one, mostly an edge of absorption, by 1.0 eV on average.", "The remaining notes are on the crystal's structure and ground state.", "The gap in r²SCAN+rVV10 is typically 20 to 30% too narrow, by our tests."], "values": {"refractive_index_at_long_wavelengths": 2.07, "electronic_permittivity": 4.29, "refractive_index_at_589_nm": 2.14, "refractive_index_at_589_nm_by_polarisation": {"across c": 2.14, "along c": 2.15}, "birefringence_at_long_wavelengths": 0.004, "birefringence_at_589_nm": 0.002, "abbe_number": 20, "onset_of_direct_absorption_at_1_per_μm_eV": 4.72, "onset_above_band_gap_eV": 0.09, "onset_of_direct_absorption_at_10_per_μm_eV": 4.76, "direct_absorption_at_589_nm_per_μm": 0, "efficiency_of_an_ideal_solar_cell_0.5_μm_thick_by_direct_absorption_percent": 0.0}, "structure": {"cell": {"a": 5.686, "c": 5.953}, "sites": [["Zn", "1a", 0, 0, 0], ["Tc", "2d", "1/3", "2/3", 0.2924], ["O", "2d", "1/3", "2/3", 0.5764], ["O", "6i", 0.1686, 0.8314, 0.198]], "relaxed_in": "r²SCAN+rVV10", "starting_structure": "a guess, made by putting other elements into another crystal's structure, and relaxing or resizing it with learned potentials"}, "ground_state": {"method": "r²SCAN+rVV10", "program": "dft", "energy_above_hull_meV_per_atom": 0, "magnetic_order": "none"}, "notes_on_the_results": {"notes": ["Every transition is moved up by 1.07 eV, which makes the least direct gap 4.72 eV, as in HSE06. The band gap in HSE06 is 4.63 eV, and without phonons nothing is absorbed between the two.", "The transition across r²SCAN+rVV10's least direct gap, at L, is weak: its Kane energy 2|p|²/m is 0.68 eV, as a mean over polarisations (1.0 across c and 0.00 along c). The first transition at that point whose mean Kane energy is 1 eV or more lies 0.45 eV higher. But absorption is strong just above that gap, so the transition across the least direct gap doesn't describe the edge.", "The polarisations' onsets lie close together: their spread, from where one reaches 1 per μm to where all do, is 0.02 eV.", "Up to 12 eV, the mean ε₂, smoothed by 0.1 eV, has peaks of 11 at 5.3 eV, 9.0 at 7.3 eV and 2.8 at 10.6 eV."]}, "run_times": {"this_property": ["HSE06 single point with band energies (11 atoms, 48 k-points, bands at 1 k-point): 11 s on 16 vCPUs (AMD EPYC).", "r²SCAN+rVV10 single point with independent-particle optics (11 atoms, 5×5×5 k-mesh, 91 bands, k·p interpolation between the k-points): 30 s on 4 vCPUs (AMD EPYC).", "r²SCAN+rVV10 single point with independent-particle optics (11 atoms, 5×5×5 k-mesh, 1 k-point for the optics, 31 empty bands): 15 s on 4 vCPUs (AMD EPYC).", "Together these used 5.9 vCPU-minutes."]}}